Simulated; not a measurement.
{"formula": "La2Mo3O12", "space_group": "C2/c", "property": "surface energy and band edges", "of": {"face": "(2 4 -1)", "termination": "O (out of La2Mo3O2), with O (out of 3 O) at 0.15 Å, O at 0.28 Å, O (out of 6 O) at 0.41 Å, 5 O (out of 6 O) at 0.67 Å, 2 O (out of 3 O) at 0.95 Å, La2Mo3O (out of La2Mo3O2) at 1.13 Å and La2Mo3O2 at 2.33 Å beneath it as cut"}, "method": {"name": "r²SCAN on a slab", "program": "dft"}, "notes": ["The cut isn't flat, but goes round some atoms.", "The cut breaks 10.9 La–O (2.46 to 2.55 Å) bonds per nm², for the two new faces together.", "The slab is bare and stoichiometric. A learned potential (PET-OMat) chose its cut and starting positions, from which r²SCAN relaxed it, with its middle held.", "The remaining notes are on the crystal's structure and ground state.", "In a wide-gap oxide of Ti, V, Nb, Ta, Mo or W, the gap in r²SCAN is typically 0 to 15% below the measured edge of absorption, by our tests."], "caution": "Some of these results are doubtful; see the notes after them.", "structure": {"cell": {"a": 7.594, "b": 11.909, "c": 12.035, "beta": 108.26}, "sites": [["La", "8f", 0.1706, 0.1236, 0.0908], ["Mo", "4e", 0, 0.8751, 0.25], ["Mo", "8f", 0.1656, 0.3708, 0.5746], ["O", "8f", 0.0169, 0.447, 0.9007], ["O", "8f", 0.0621, 0.2748, 0.4616], ["O", "8f", 0.1203, 0.2036, 0.8797], ["O", "8f", 0.157, 0.0442, 0.4576], ["O", "8f", 0.1622, 0.0385, 0.7168], ["O", "8f", 0.232, 0.1978, 0.291]], "relaxed_in": "r²SCAN", "starting_structure": "a calculated one from the Materials Project", "slab": {"atoms": 272, "thickness_A": 18.7, "surface_cell": {"a": 14.94, "b": 14.97, "gamma": 99.6}}}, "values": {"surface_energy_J_per_m2": null, "ionisation_energy_eV": null, "electron_affinity_eV": null}, "ground_state": {"method": "r²SCAN", "program": "dft", "energy_above_hull_meV_per_atom": 0, "magnetic_order": "none"}, "notes_on_the_results": {"notes": ["More than 3.5 Å below the face, neighbouring atoms move 0.6 Å against each other as the slab relaxes, so it may no longer be a piece of this crystal. So its figures are unreliable, and none is given as a value."], "on_the_method": {"known_error": "None applies, since it gives no value."}}, "run_times": {"this_property": ["The learned potential PET-OMat, first guess at the structure, which DFT may not use (34 atoms): 16 s on 4 vCPUs (AMD EPYC).", "The learned potential PET-OMat, screening and relaxations of candidate slabs, 5 runs: from 10 s (at most 128 atoms) to 19 min (at most 128 atoms, 12 faces) on 16 vCPUs (AMD EPYC), summing to 45 min.", "r²SCAN relaxation in a fixed cell, 2 runs (68 atoms, 6 k-points, cell with vacuum, 9 steps): 2.1 to 2.7 min each on 4 vCPUs (Intel Xeon 6975P-C).", "r²SCAN relaxation in a fixed cell, 6 runs (cell with vacuum): from 34 s (68 atoms, 6 k-points, 7 steps) to 9.4 min (272 atoms, 4 k-points, 10 steps) on 16 vCPUs (AMD EPYC), summing to 20 min.", "r²SCAN single point, 8 runs: from 14 s (68 atoms, 6 k-points, cell with vacuum) to 3.2 min (272 atoms, 4 k-points, cell with vacuum) on 16 vCPUs (AMD EPYC), summing to 7.3 min.", "r²SCAN single point, 6 runs: from 21 s (68 atoms, 2 k-points, cell with vacuum) to 90 s (68 atoms, 6 k-points, cell with vacuum) on 4 vCPUs, summing to 3.9 min.", "r²SCAN single point with band energies, 4 runs (cell with vacuum): from 96 s (102 atoms, 6 k-points, bands at 17 k-points) to 12 min (272 atoms, 4 k-points, bands at 14 k-points) on 16 vCPUs (AMD EPYC), summing to 17 min.", "r²SCAN single point with band energies (34 atoms, 12 k-points, bands at 1 k-point): 17 s on 4 vCPUs (AMD EPYC).", "HSE06 single point with band energies (34 atoms, 12 k-points, bands at 1 k-point): 21 s on 16 vCPUs (AMD EPYC).", "HSE06 single point, 3 runs (68 atoms, 2 k-points, cell with vacuum): 44 to 57 s each on 16 vCPUs (AMD EPYC), summing to 2.5 min.", "Together these used 25 vCPU-hours.", "These runs were for 4 cuts of its faces together."]}}